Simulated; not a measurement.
{"formula": "Y4CTe2S", "space_group": "P2/m", "property": "orbital make-up of the electronic states", "method": {"name": "r²SCAN, with Löwdin's projections of the states", "program": "our DFT code", "known_error": "In our tests on 61 crystals, our DFT code and VASP agreed within 0.05 eV on a centre and 1 point on a share nine times in ten, but another choice of orbitals often changes a share by 10 to 60% of itself, and typically moves a centre by 0.1 eV, or by 0.3 for an early metal's d and 0.7 for a metal's p."}, "notes": ["Our DFT code projects the states on free atoms' orbitals, made orthogonal by Löwdin's method, and our own script averages over energy, so counts and shares are approximate.", "A shell's centre is the mean energy of the middle 80% of its filled states, over all its element's atoms, and its marks are the means around their 10% and 90% points. Its count includes its share of the bonds, so a formally empty shell has one too.", "Energies are from the Fermi level, and states are counted down to −17 eV. A shell may have gaps between its marks, so its centre is a mean and needn't be a level. Weight in a distant band can pull a mark far out, and the centre too.", "Densities of states are of both spins, and are converged to about 5%, except beside narrow peaks and in dips. Those at the Fermi level are averaged over about 0.1 eV, so beside a steep edge they take in its tail.", "The rest of the states lies in shells that aren't named, such as most elements' outer s, or in no orbital, as between the atoms. Most metals' empty p shells aren't projected on, so their neighbours' counts and shares take in part of that weight.", "The d shell of Y is wide enough to take in part of the neighbours' states, so its weight in the filled states and at the Fermi level can be too high.", "These states are calculated without spin–orbit coupling, which would split Te 5p."], "structure": {"cell": {"a": 6.931, "b": 3.955, "c": 7.316, "beta": 108.14}, "sites": [["Y", "2m", 0.2401, 0, 0.802], ["Y", "2n", 0.2089, 0.5, 0.194], ["C", "1a", 0, 0, 0], ["Te", "1f", 0, 0.5, 0.5], ["Te", "1g", 0.5, 0, 0.5], ["S", "1e", 0.5, 0.5, 0]], "relaxed_in": "r²SCAN", "starting_structure": "a calculated one from the Alexandria database"}, "values": {"filled_shells": {"Y 4d": {"electrons_per_atom": 2.0, "centre_eV": null, "lower_mark_eV": null, "upper_mark_eV": -0.3}, "C 2p": {"electrons_per_atom": 3.4, "centre_eV": -2.25, "lower_mark_eV": -3.0, "upper_mark_eV": -1.8}, "Te 5s": {"electrons_per_atom": 1.6, "centre_eV": -12.06, "lower_mark_eV": -12.7, "upper_mark_eV": -11.1}, "Te 5p": {"electrons_per_atom": 4.6, "centre_eV": -3.63, "lower_mark_eV": -5.2, "upper_mark_eV": -2.0}, "S 3p": {"electrons_per_atom": 4.6, "centre_eV": -5.27, "lower_mark_eV": -5.9, "upper_mark_eV": -3.9}}, "states_at_the_fermi_level_per_eV_per_atom": 0.33, "mean_states_per_eV_per_atom_in_ranges_from_the_fermi_level": {"−1.5 to 0 eV": 0.19, "−0.3 to 0 eV": 0.39, "0 to 0.3 eV": 0.24, "0 to 1.5 eV": 0.4}, "shares_at_the_fermi_level_percent": {"Y 4d": 83, "Te 5p": 6, "C 2p": 3, "S 3p": 2, "the rest": 5}, "states_at_the_fermi_level_per_eV_per_atom_of_its_element": {"Y 4d": 0.55, "C 2p": 0.079, "Te 5s": 0.004, "Te 5p": 0.085, "S 3p": 0.04}}, "ground_state": {"method": "r²SCAN", "program": "our DFT code", "energy_above_hull_meV_per_atom": 15, "magnetic_order": "none"}, "notes_on_the_results": {"notes": ["Part of Y 4d lies far down, among the s bands, which pull its lower mark down to −9.4 eV, and can pull its centre too, which comes out at −3.31 eV, so neither is given as a value.", "Within 1.5 eV of the Fermi level the density of states, per eV and atom and averaged over about 0.1 eV, is highest (0.70) at +1.40 eV. Within 1.5 eV of the Fermi level it is lowest (0.044) at −1.05 eV."]}, "run_times": {"this_property": ["Our DFT code, r²SCAN single point with density of states (8 atoms, 270 k-points, 1,700-point k-mesh for the density of states): 34 s on 16 vCPUs (AMD EPYC)."]}}